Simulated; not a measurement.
{"formula": "Cs2Hg3S4", "space_group": "Ibam", "property": "a U for most anions' p and metals' d shells, and the gap", "method": {"name": "ACBN0, starting from the crystal as relaxed in r²SCAN+rVV10", "program": "Octopus 16.4; Quantum ESPRESSO 7.5", "run_in": "PBEsol+U by ACBN0", "as_run": ["Octopus calculated a U, less its J, for each shell below, from its own orbitals and occupations by ACBN0, self-consistently in PBEsol, without spin or spin–orbit coupling and with no atom moved."], "by_quantity": ["band gap: PBEsol with ACBN0's U's"], "in_general": "ACBN0 gives most anions' p shells and most metals' filled or filling d shells a U, from their Hartree–Fock energy, self-consistently in PBEsol without spin–orbit coupling. Its orbitals aren't orthogonalised, which can change gaps by 1 eV. A magnet starts from its ground state's order, and its orbitals' states aren't searched. On 67 crystals, four magnetic, our tests missed measured gaps by 0.5 eV on average, and by up to 2.4. Octopus calculates the U's and the bands, and Quantum ESPRESSO checks the gap with the same U's. Our own scripts read the gaps from them."}, "notes": ["Octopus calculated a U, less its J, for each shell below, from its own orbitals and occupations by ACBN0, self-consistently in PBEsol, without spin or spin–orbit coupling and with no atom moved.", "The band edges were sought on the k-mesh, and at the ground state's own edges and nearest valleys."], "values": {"band_gap_by_ACBN0_in_eV": 2.63, "mean_U_of_the_most_electronegative_anion's_p_shell_by_ACBN0_in_eV": 3.4}, "structure": {"cell": {"a": 6.252, "b": 11.627, "c": 14.379}, "sites": [["Cs", "8j", 0.2407, 0.3799, 0], ["Hg", "4a", 0, 0, 0.25], ["Hg", "8g", 0, 0.3431, 0.25], ["S", "16k", 0.2215, 0.1326, 0.1414]], "relaxed_in": "r²SCAN+rVV10", "starting_structure": "a measured one from the Crystallography Open Database"}, "notes_on_the_results": {"notes": ["Hubbard U: Hg1 5d 6.96, Hg2 5d 8.98 and S 3p 3.38 eV. No other shell gets one. A state counts towards a U by its share on that shell, so the U is smaller, often by half, where the shell's band mixes with another.", "Band gap: those U's give 2.63 eV (Quantum ESPRESSO, which checks it, gives 2.64 eV). It is direct. In plain PBEsol, on the same structure, the gap is 1.76 eV."]}, "run_times": {"this_calculation": ["Octopus, PBEsol ACBN0 self-consistent DFT+U ground state with a second run without U (18 atoms, 16 k-points, 38×58×58 real-space grid): 57 min on 32 vCPUs (AMD EPYC)."]}}